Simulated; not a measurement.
{"material": "amorphous Mg₀.₇Hf₀.₃O₁.₃ on SiGe", "family": "amorphous insulators on silicon, germanium and other cubic channels", "design": {"channel": "SiGe", "host": "Mg", "guest": "Hf", "share": 0.3, "nitrogen": 0}, "what": "one periodic stack of amorphous Mg₀.₇Hf₀.₃O₁.₃ and SiGe(001), with two interfaces", "formula": "Hf18Mg42Ge44O94Si44", "method": "A stack is periodic, with two abrupt interfaces on SiGe(001), and has no native oxide, interlayer, hydrogen or fixed charge. The insulator has just enough extra anions to take the electrons of the faces' cut bonds. The channel is an unstrained, ordered cell of eight atoms, and not a random alloy. The insulator was melted and quenched between the faces by the learned potential PET-MAD, with every mass set to 25 u, under restraints that keep the channel whole, its back bonds free of anions, the anions apart and the film unpolarised. Then r²SCAN relaxed it for up to about eight steps at one k-point, with the channel's inner planes held, and lined up the two sides by the potentials at their atoms. The insulator's edges are medians over 6 cells of the glass alone, which PET-MAD quenched and r²SCAN relaxed. They are from PBE0 with 1/ε∞ of exact exchange, in one snapshot of PET-MAD's zero-point and 300 K vibrations. The channel's edges are HSE06's at r²SCAN's lattice, with the valence edge raised as spin–orbit coupling raises r²SCAN's. The code is our DFT code, but for the channel's lattice and spin–orbit shift and the glass's ε∞, which are VASP's.", "check_against_measurements": {"summary": "This method failed its check, against internal photoemission from one group on 12 channels and photoemission from seven groups on silicon. Between channels, a change in the insulator's conduction edge over the channel's valence edge was 0.68 eV off (root mean square), where 0.5 was allowed and predicting no change gives 0.70. A change of insulator was 0.69 eV off for electrons, against 0.64, and 0.87 for holes, against 0.92. Without silica, both were about twice as far off as predicting no change. Against internal photoemission, the conduction edges of insulators other than silica lay 0.5 eV too low on silicon, on average, and 0.5 eV too high on germanium. Barriers for holes were 0.7 eV too high on average, and Al₂O₃'s and HfO₂'s on silicon 0.9 to 2.3 eV too high. Nine of the alloy channels weren't compared, SiGe among them. The channel's gap, which the barrier for electrons subtracts, is unchecked, as are the density, the permittivity and the bonds.", "properties": {}}, "caveats": ["The potential feels no long-range field, and it sets where the ions near the interface end up, and so the interface's dipole. Melting eight pairs again in r²SCAN moved their mean barriers by up to 0.7 eV, and the standard errors leave that out.", "A stack has a gap if r²SCAN gives it over 0.3 eV at its one k-point. The others are averaged in, and the mean is unsound if they are the majority.", "By our own rule, a cell is partly crystallised if its cations' strongest Bragg peak is over half a perfect crystal's. Glassy ones have 0.15 to 0.4 of it, and some lie between.", "The hybrid's gaps of these glasses can miss those of real films by about 2 eV either way. Silica's is 9.9 eV against a measured 8.9 (Afanas'ev and Stesmans, 2000)."], "this_stack": {"electron_barrier_ev": 1.494, "hole_barrier_ev": 3.624, "r2scan_gap_at_one_k_point_ev": 1.114}, "mean_of_all_stacks": {"electron_barrier_ev": 1.833, "hole_barrier_ev": 3.284, "percent_with_a_gap": 90.0}, "partly_crystallised": false, "strongest_bragg_peak_of_the_cations": 0.197, "mean_atom_of_the_channel_faces": {"bonds_to_insulator_anions": 2.062, "bonds_to_insulator_cations": 0.188, "bonds_along_the_face": 0.0, "share_with_under_four_bonds": 0.0}, "largest_force_left_ev_angstrom": 0.096, "quench_ps": 14.4, "structure_from_learned_potential": {"lattice_angstrom": [[11.106, 0.0, 0.0], [0.0, 11.106, 0.0], [0.0, 0.0, 30.833]], "sites_fractional": [["Si", 0.9806, 0.9728, 0.4589], ["Ge", 0.2666, 0.2614, 0.4515], ["Si", 0.0495, 0.5111, 0.4482], ["Ge", 0.25, 0.7325, 0.4428], ["Si", 0.5468, 0.0314, 0.4563], ["Ge", 0.7578, 0.2499, 0.446], ["Si", 0.489, 0.464, 0.4478], ["Ge", 0.7608, 0.7738, 0.4519], ["Si", 0.1348, 0.3721, 0.4012], ["Ge", 0.3863, 0.1147, 0.4106], ["Si", 0.1138, 0.8737, 0.4078], ["Ge", 0.397, 0.6184, 0.4033], ["Si", 0.6236, 0.3678, 0.4007], ["Ge", 0.8959, 0.1175, 0.4077], ["Si", 0.6275, 0.8872, 0.4056], ["Ge", 0.884, 0.618, 0.4111], ["Si", 0.0058, 0.249, 0.3603], ["Ge", 0.2454, 0.9996, 0.3637], ["Si", 0.9999, 0.7465, 0.3617], ["Ge", 0.2551, 0.5042, 0.3585], ["Si", 0.4986, 0.2421, 0.3599], ["Ge", 0.7544, 0.0078, 0.3605], ["Si", 0.5099, 0.7555, 0.3606], ["Ge", 0.7488, 0.5042, 0.3616], ["Si", 0.1223, 0.125, 0.3152], ["Ge", 0.3778, 0.375, 0.3152], ["Si", 0.1223, 0.625, 0.3152], ["Ge", 0.3778, 0.875, 0.3152], ["Si", 0.6223, 0.125, 0.3152], ["Ge", 0.8778, 0.375, 0.3152], ["Si", 0.6223, 0.625, 0.3152], ["Ge", 0.8778, 0.875, 0.3152], ["Si", 0.0027, 0.0, 0.2702], ["Ge", 0.2472, 0.25, 0.2702], ["Si", 0.0027, 0.5, 0.2702], ["Ge", 0.2472, 0.75, 0.2702], ["Si", 0.5027, 0.0, 0.2702], ["Ge", 0.7472, 0.25, 0.2702], ["Si", 0.5027, 0.5, 0.2702], ["Ge", 0.7472, 0.75, 0.2702], ["Si", 0.1223, 0.375, 0.2251], ["Ge", 0.3778, 0.125, 0.2251], ["Si", 0.1223, 0.875, 0.2251], ["Ge", 0.3778, 0.625, 0.2251], ["Si", 0.6223, 0.375, 0.2251], ["Ge", 0.8778, 0.125, 0.2251], ["Si", 0.6223, 0.875, 0.2251], ["Ge", 0.8778, 0.625, 0.2251], ["Si", 0.0027, 0.25, 0.1801], ["Ge", 0.2472, 0.0, 0.1801], ["Si", 0.0027, 0.75, 0.1801], ["Ge", 0.2472, 0.5, 0.1801], ["Si", 0.5027, 0.25, 0.1801], ["Ge", 0.7472, 0.0, 0.1801], ["Si", 0.5027, 0.75, 0.1801], ["Ge", 0.7472, 0.5, 0.1801], ["Si", 0.1223, 0.125, 0.1351], ["Ge", 0.3778, 0.375, 0.1351], ["Si", 0.1223, 0.625, 0.1351], ["Ge", 0.3778, 0.875, 0.1351], ["Si", 0.6223, 0.125, 0.1351], ["Ge", 0.8778, 0.375, 0.1351], ["Si", 0.6223, 0.625, 0.1351], ["Ge", 0.8778, 0.875, 0.1351], ["Si", 0.0058, 0.0008, 0.0915], ["Ge", 0.2462, 0.2471, 0.0904], ["Si", 0.0058, 0.4965, 0.0857], ["Ge", 0.2496, 0.7476, 0.0889], ["Si", 0.5058, 0.9995, 0.0888], ["Ge", 0.7499, 0.2444, 0.0901], ["Si", 0.5075, 0.4981, 0.09], ["Ge", 0.7528, 0.7455, 0.0892], ["Si", 0.1244, 0.3582, 0.0401], ["Ge", 0.3791, 0.1276, 0.046], ["Si", 0.1232, 0.8749, 0.0456], ["Ge", 0.3943, 0.6327, 0.045], ["Si", 0.6213, 0.3665, 0.0445], ["Ge", 0.916, 0.1565, 0.0491], ["Si", 0.6395, 0.8832, 0.0448], ["Ge", 0.8854, 0.6283, 0.0394], ["Si", 0.0942, 0.2399, 0.9727], ["Ge", 0.2411, 0.0113, 0.0007], ["Si", 0.9854, 0.787, 0.9968], ["Ge", 0.2784, 0.4803, 0.0065], ["Si", 0.4807, 0.2615, 0.9985], ["Ge", 0.7955, 0.0116, 0.0091], ["Si", 0.5433, 0.7372, 0.0016], ["Ge", 0.738, 0.5011, 0.9979], ["O", 0.7938, 0.7065, 0.721], ["Mg", 0.268, 0.0332, 0.6409], ["Mg", 0.9485, 0.6752, 0.5761], ["O", 0.9917, 0.849, 0.7251], ["Hf", 0.3111, 0.6229, 0.8582], ["O", 0.041, 0.6781, 0.6356], ["O", 0.2028, 0.4506, 0.6636], ["Hf", 0.0641, 0.4969, 0.836], ["O", 0.4708, 0.3445, 0.6395], ["Mg", 0.9091, 0.1911, 0.6346], ["O", 0.9852, 0.4551, 0.8944], ["Hf", 0.5698, 0.6635, 0.809], ["Mg", 0.3519, 0.6374, 0.7603], ["Mg", 0.0328, 0.2791, 0.8898], ["Mg", 0.13, 0.8019, 0.9028], ["Mg", 0.4707, 0.1949, 0.6776], ["Mg", 0.6161, 0.326, 0.5179], ["O", 0.8281, 0.5543, 0.5606], ["O", 0.8641, 0.3939, 0.7383], ["Hf", 0.2353, 0.773, 0.5538], ["O", 0.375, 0.2464, 0.7854], ["O", 0.2842, 0.6991, 0.6132], ["Mg", 0.7544, 0.3801, 0.7931], ["O", 0.2989, 0.9872, 0.9477], ["O", 0.5615, 0.1036, 0.6304], ["Mg", 0.2571, 0.2831, 0.8339], ["Hf", 0.4303, 0.8856, 0.7215], ["O", 0.2965, 0.7971, 0.8837], ["O", 0.1894, 0.5935, 0.7928], ["Hf", 0.0641, 0.0205, 0.8322], ["O", 0.1468, 0.3332, 0.7405], ["Mg", 0.7398, 0.3646, 0.6935], ["O", 0.3167, 0.0908, 0.5837], ["O", 0.053, 0.0363, 0.4957], ["O", 0.7494, 0.964, 0.8802], ["O", 0.5535, 0.7656, 0.8684], ["Mg", 0.4999, 0.1737, 0.8349], ["Mg", 0.3821, 0.4664, 0.6687], ["O", 0.9514, 0.1295, 0.8719], ["O", 0.6932, 0.8007, 0.802], ["Mg", 0.3155, 0.397, 0.9189], ["O", 0.4036, 0.2777, 0.877], ["Mg", 0.1746, 0.4976, 0.7272], ["O", 0.9639, 0.2619, 0.9508], ["O", 0.4868, 0.6058, 0.6545], ["Mg", 0.8937, 0.9974, 0.9206], ["Hf", 0.155, 0.5343, 0.607], ["O", 0.1879, 0.2594, 0.9307], ["Mg", 0.8201, 0.5179, 0.8813], ["Mg", 0.1651, 0.2784, 0.6803], ["Hf", 0.4865, 0.3801, 0.7653], ["Mg", 0.5183, 0.4189, 0.8621], ["O", 0.3929, 0.7364, 0.8119], ["O", 0.7101, 0.2171, 0.8859], ["O", 0.6181, 0.9055, 0.5917], ["O", 0.084, 0.0952, 0.7669], ["O", 0.0697, 0.3135, 0.8225], ["O", 0.1241, 0.6422, 0.8743], ["O", 0.3655, 0.8861, 0.66], ["Hf", 0.4833, 0.043, 0.57], ["O", 0.6777, 0.748, 0.5031], ["O", 0.0011, 0.1941, 0.6912], ["O", 0.6244, 0.4238, 0.5713], ["Mg", 0.6584, 0.1142, 0.7485], ["O", 0.6051, 0.8055, 0.6674], ["O", 0.5207, 0.9673, 0.5032], ["O", 0.4793, 0.0191, 0.8798], ["O", 0.8417, 0.0192, 0.6372], ["Mg", 0.6205, 0.0864, 0.9194], ["Hf", 0.7863, 0.1153, 0.8402], ["O", 0.7483, 0.4456, 0.9429], ["Mg", 0.1601, 0.0969, 0.543], ["Mg", 0.8588, 0.8098, 0.8571], ["O", 0.1409, 0.9148, 0.5657], ["O", 0.0363, 0.4366, 0.4922], ["Mg", 0.7427, 0.868, 0.5461], ["O", 0.0538, 0.729, 0.9557], ["Hf", 0.0984, 0.7468, 0.7676], ["O", 0.2161, 0.2369, 0.5051], ["O", 0.9333, 0.7283, 0.7988], ["O", 0.2931, 0.4705, 0.5723], ["O", 0.1084, 0.0995, 0.9872], ["O", 0.2334, 0.4457, 0.8614], ["O", 0.6382, 0.5309, 0.7581], ["Mg", 0.6074, 0.9204, 0.845], ["O", 0.354, 0.9761, 0.768], ["Mg", 0.9109, 0.4139, 0.5334], ["O", 0.3209, 0.7633, 0.4944], ["O", 0.3994, 0.862, 0.5671], ["O", 0.1417, 0.6206, 0.4577], ["O", 0.6268, 0.0662, 0.8085], ["O", 0.8887, 0.9725, 0.8069], ["Hf", 0.63, 0.6378, 0.6993], ["O", 0.5089, 0.7276, 0.7429], ["O", 0.3898, 0.3708, 0.9813], ["O", 0.5412, 0.0248, 0.708], ["O", 0.6477, 0.5453, 0.8565], ["Hf", 0.672, 0.9759, 0.6569], ["O", 0.1131, 0.9472, 0.6562], ["O", 0.6357, 0.1465, 0.4641], ["O", 0.7857, 0.3215, 0.4971], ["O", 0.2224, 0.5174, 0.9549], ["Mg", 0.1765, 0.3906, 0.5322], ["O", 0.2506, 0.7522, 0.7245], ["Mg", 0.3193, 0.9005, 0.8266], ["O", 0.5939, 0.2772, 0.7228], ["O", 0.8809, 0.4903, 0.8186], ["O", 0.5552, 0.192, 0.55], ["Hf", 0.6141, 0.6525, 0.9115], ["O", 0.4389, 0.5188, 0.8111], ["O", 0.3765, 0.3806, 0.4643], ["Mg", 0.7907, 0.2668, 0.9406], ["Mg", 0.0293, 0.0187, 0.7084], ["Hf", 0.9907, 0.2639, 0.7568], ["Hf", 0.4747, 0.7622, 0.6173], ["Mg", 0.0744, 0.5683, 0.931], ["Mg", 0.6623, 0.5795, 0.535], ["Mg", 0.4137, 0.883, 0.9168], ["O", 0.1501, 0.8712, 0.8105], ["Mg", 0.1996, 0.7847, 0.6628], ["Mg", 0.6048, 0.2697, 0.6063], ["O", 0.2224, 0.0962, 0.8511], ["O", 0.5704, 0.4915, 0.4897], ["Mg", 0.3284, 0.1287, 0.9066], ["Mg", 0.8744, 0.5722, 0.7609], ["O", 0.0462, 0.4135, 0.5802], ["O", 0.7329, 0.527, 0.6663], ["O", 0.7645, 0.9863, 0.7196], ["O", 0.7879, 0.6882, 0.9001], ["O", 0.5948, 0.3252, 0.8142], ["O", 0.863, 0.8897, 0.4758], ["Mg", 0.4651, 0.4834, 0.5873], ["O", 0.0035, 0.9026, 0.8823], ["O", 0.8239, 0.2111, 0.7864], ["O", 0.8947, 0.8967, 0.9791], ["O", 0.514, 0.7857, 0.9531], ["O", 0.2926, 0.1544, 0.6879], ["Mg", 0.9441, 0.6938, 0.6864], ["O", 0.6313, 0.6246, 0.9826], ["O", 0.7707, 0.2967, 0.6343], ["O", 0.5207, 0.1821, 0.9579], ["O", 0.0301, 0.6013, 0.7299], ["Mg", 0.2695, 0.1301, 0.7532], ["Hf", 0.8266, 0.859, 0.7605], ["Mg", 0.4932, 0.7874, 0.5169], ["O", 0.3664, 0.4829, 0.7299], ["Mg", 0.7603, 0.463, 0.6096], ["O", 0.8881, 0.8361, 0.5752], ["O", 0.5226, 0.6575, 0.5661], ["O", 0.0244, 0.1246, 0.5898], ["Hf", 0.9964, 0.9556, 0.6045], ["O", 0.1096, 0.6477, 0.5529], ["O", 0.4389, 0.5499, 0.8999], ["O", 0.7651, 0.0873, 0.9584]]}, "structure_after_r2scan": {"lattice_angstrom": [[11.106, 0.0, 0.0], [0.0, 11.106, 0.0], [0.0, 0.0, 30.833]], "sites_fractional": [["Si", 0.9786, 0.9757, 0.4557], ["Ge", 0.2621, 0.2695, 0.452], ["Si", 0.0394, 0.514, 0.4472], ["Ge", 0.2388, 0.7318, 0.442], ["Si", 0.5396, 0.0308, 0.4555], ["Ge", 0.7474, 0.2505, 0.4477], ["Si", 0.4834, 0.4705, 0.446], ["Ge", 0.7566, 0.7795, 0.4519], ["Si", 0.1298, 0.375, 0.4014], ["Ge", 0.3796, 0.1192, 0.4119], ["Si", 0.1103, 0.873, 0.4063], ["Ge", 0.3901, 0.624, 0.4032], ["Si", 0.6188, 0.3687, 0.401], ["Ge", 0.8903, 0.1248, 0.4085], ["Si", 0.6239, 0.8876, 0.4053], ["Ge", 0.8768, 0.6222, 0.4117], ["Si", 0.0045, 0.2493, 0.36], ["Ge", 0.2452, 0.9991, 0.3633], ["Si", 0.997, 0.7453, 0.361], ["Ge", 0.2531, 0.5032, 0.3584], ["Si", 0.4966, 0.2416, 0.3599], ["Ge", 0.7535, 0.0086, 0.3606], ["Si", 0.5083, 0.7554, 0.36], ["Ge", 0.7474, 0.5024, 0.3615], ["Si", 0.1223, 0.125, 0.3152], ["Ge", 0.3778, 0.375, 0.3152], ["Si", 0.1223, 0.625, 0.3152], ["Ge", 0.3778, 0.875, 0.3152], ["Si", 0.6223, 0.125, 0.3152], ["Ge", 0.8778, 0.375, 0.3152], ["Si", 0.6223, 0.625, 0.3152], ["Ge", 0.8778, 0.875, 0.3152], ["Si", 0.0027, 0.0, 0.2702], ["Ge", 0.2472, 0.25, 0.2702], ["Si", 0.0027, 0.5, 0.2702], ["Ge", 0.2472, 0.75, 0.2702], ["Si", 0.5027, 0.0, 0.2702], ["Ge", 0.7472, 0.25, 0.2702], ["Si", 0.5027, 0.5, 0.2702], ["Ge", 0.7472, 0.75, 0.2702], ["Si", 0.1223, 0.375, 0.2251], ["Ge", 0.3778, 0.125, 0.2251], ["Si", 0.1223, 0.875, 0.2251], ["Ge", 0.3778, 0.625, 0.2251], ["Si", 0.6223, 0.375, 0.2251], ["Ge", 0.8778, 0.125, 0.2251], ["Si", 0.6223, 0.875, 0.2251], ["Ge", 0.8778, 0.625, 0.2251], ["Si", 0.0027, 0.25, 0.1801], ["Ge", 0.2472, 0.0, 0.1801], ["Si", 0.0027, 0.75, 0.1801], ["Ge", 0.2472, 0.5, 0.1801], ["Si", 0.5027, 0.25, 0.1801], ["Ge", 0.7472, 0.0, 0.1801], ["Si", 0.5027, 0.75, 0.1801], ["Ge", 0.7472, 0.5, 0.1801], ["Si", 0.1223, 0.125, 0.1351], ["Ge", 0.3778, 0.375, 0.1351], ["Si", 0.1223, 0.625, 0.1351], ["Ge", 0.3778, 0.875, 0.1351], ["Si", 0.6223, 0.125, 0.1351], ["Ge", 0.8778, 0.375, 0.1351], ["Si", 0.6223, 0.625, 0.1351], ["Ge", 0.8778, 0.875, 0.1351], ["Si", 0.0006, 0.0049, 0.0916], ["Ge", 0.2443, 0.248, 0.0897], ["Si", 0.0015, 0.497, 0.0857], ["Ge", 0.2459, 0.7504, 0.0894], ["Si", 0.5015, 0.0024, 0.0891], ["Ge", 0.7448, 0.2492, 0.0906], ["Si", 0.5, 0.5063, 0.0908], ["Ge", 0.7489, 0.7475, 0.0895], ["Si", 0.1124, 0.3546, 0.0401], ["Ge", 0.3785, 0.1303, 0.0435], ["Si", 0.1175, 0.8771, 0.0462], ["Ge", 0.383, 0.6341, 0.0436], ["Si", 0.6153, 0.3774, 0.0471], ["Ge", 0.9061, 0.1576, 0.048], ["Si", 0.6321, 0.8836, 0.0453], ["Ge", 0.8792, 0.6299, 0.0392], ["Si", 0.0686, 0.2406, 0.973], ["Ge", 0.2288, 0.0168, 0.0012], ["Si", 0.9786, 0.7885, 0.9979], ["Ge", 0.2655, 0.4781, 0.0069], ["Si", 0.482, 0.277, 0.9997], ["Ge", 0.7865, 0.0093, 0.0096], ["Si", 0.5304, 0.7425, 0.0022], ["Ge", 0.7256, 0.5095, 0.9979], ["O", 0.7624, 0.7148, 0.7193], ["Mg", 0.2396, 0.0425, 0.6401], ["Mg", 0.9236, 0.689, 0.5736], ["O", 0.9607, 0.8551, 0.7236], ["Hf", 0.2865, 0.6255, 0.8586], ["O", 0.0136, 0.6878, 0.6341], ["O", 0.1748, 0.4615, 0.6625], ["Hf", 0.0396, 0.4975, 0.8357], ["O", 0.4456, 0.3549, 0.6396], ["Mg", 0.8816, 0.2012, 0.633], ["O", 0.9617, 0.4586, 0.8946], ["Hf", 0.5422, 0.6681, 0.8088], ["Mg", 0.3215, 0.6447, 0.7599], ["Mg", 0.9987, 0.282, 0.891], ["Mg", 0.1029, 0.8026, 0.9009], ["Mg", 0.4424, 0.2046, 0.6769], ["Mg", 0.5961, 0.338, 0.5172], ["O", 0.8078, 0.5621, 0.5604], ["O", 0.8329, 0.3996, 0.7373], ["Hf", 0.2116, 0.7846, 0.5523], ["O", 0.3451, 0.2514, 0.7848], ["O", 0.2585, 0.7112, 0.6116], ["Mg", 0.7253, 0.3853, 0.7927], ["O", 0.2863, 0.9955, 0.9481], ["O", 0.5357, 0.1148, 0.63], ["Mg", 0.2288, 0.2847, 0.8337], ["Hf", 0.4044, 0.8933, 0.72], ["O", 0.2702, 0.8028, 0.8833], ["O", 0.1576, 0.5972, 0.7913], ["Hf", 0.0362, 0.0235, 0.8301], ["O", 0.1144, 0.3446, 0.7395], ["Mg", 0.7093, 0.3725, 0.6924], ["O", 0.2946, 0.1011, 0.5836], ["O", 0.0544, 0.0351, 0.493], ["O", 0.7249, 0.9661, 0.8791], ["O", 0.526, 0.7705, 0.8689], ["Mg", 0.4748, 0.1777, 0.8357], ["Mg", 0.3534, 0.4758, 0.6678], ["O", 0.9281, 0.1301, 0.8707], ["O", 0.6626, 0.8071, 0.8009], ["Mg", 0.2896, 0.3953, 0.9189], ["O", 0.3767, 0.2773, 0.8779], ["Mg", 0.1444, 0.5082, 0.7257], ["O", 0.9351, 0.2604, 0.9525], ["O", 0.4585, 0.6149, 0.6523], ["Mg", 0.8709, 0.9963, 0.9195], ["Hf", 0.1294, 0.5458, 0.6055], ["O", 0.1585, 0.26, 0.9295], ["Mg", 0.796, 0.5204, 0.8816], ["Mg", 0.136, 0.2882, 0.6796], ["Hf", 0.4555, 0.3853, 0.7654], ["Mg", 0.4915, 0.4229, 0.8624], ["O", 0.3653, 0.7406, 0.8118], ["O", 0.6911, 0.2198, 0.8858], ["O", 0.5927, 0.917, 0.5926], ["O", 0.0545, 0.1008, 0.7652], ["O", 0.0435, 0.3147, 0.8223], ["O", 0.1008, 0.6424, 0.8742], ["O", 0.3368, 0.896, 0.6593], ["Hf", 0.4607, 0.0541, 0.5691], ["O", 0.6677, 0.7572, 0.5024], ["O", 0.971, 0.203, 0.6902], ["O", 0.5995, 0.4354, 0.5708], ["Mg", 0.6315, 0.1235, 0.7489], ["O", 0.5764, 0.8157, 0.6676], ["O", 0.5098, 0.9714, 0.5034], ["O", 0.4594, 0.0267, 0.8822], ["O", 0.8158, 0.029, 0.6372], ["Mg", 0.6023, 0.0878, 0.9199], ["Hf", 0.7612, 0.1185, 0.8398], ["O", 0.7299, 0.4523, 0.9433], ["Mg", 0.142, 0.1064, 0.5421], ["Mg", 0.8309, 0.8134, 0.8555], ["O", 0.1188, 0.9244, 0.5674], ["O", 0.0176, 0.4404, 0.4912], ["Mg", 0.7134, 0.8808, 0.5464], ["O", 0.0411, 0.731, 0.9556], ["Hf", 0.0662, 0.7505, 0.7656], ["O", 0.2063, 0.247, 0.5053], ["O", 0.9009, 0.7337, 0.797], ["O", 0.271, 0.4852, 0.5719], ["O", 0.0939, 0.1011, 0.9873], ["O", 0.2098, 0.4478, 0.861], ["O", 0.611, 0.5397, 0.7582], ["Mg", 0.5807, 0.9251, 0.8451], ["O", 0.3244, 0.9794, 0.7664], ["Mg", 0.8924, 0.4221, 0.5328], ["O", 0.3027, 0.7714, 0.4939], ["O", 0.3763, 0.8732, 0.5659], ["O", 0.141, 0.6135, 0.4595], ["O", 0.5991, 0.0709, 0.8084], ["O", 0.8621, 0.9768, 0.8054], ["Hf", 0.6001, 0.646, 0.6988], ["O", 0.4784, 0.7342, 0.7421], ["O", 0.3765, 0.3691, 0.9805], ["O", 0.5141, 0.0337, 0.7077], ["O", 0.6218, 0.549, 0.8563], ["Hf", 0.6451, 0.9867, 0.6568], ["O", 0.0839, 0.9579, 0.656], ["O", 0.6362, 0.1375, 0.465], ["O", 0.7688, 0.3229, 0.4992], ["O", 0.2018, 0.5136, 0.956], ["Mg", 0.1586, 0.4001, 0.5313], ["O", 0.2184, 0.7549, 0.7229], ["Mg", 0.287, 0.9025, 0.8248], ["O", 0.5645, 0.2856, 0.7228], ["O", 0.8565, 0.4931, 0.8181], ["O", 0.5322, 0.2023, 0.5485], ["Hf", 0.5907, 0.6572, 0.9113], ["O", 0.4106, 0.5233, 0.8114], ["O", 0.3776, 0.3824, 0.4655], ["Mg", 0.7488, 0.2669, 0.9454], ["Mg", 0.9922, 0.0262, 0.7069], ["Hf", 0.9607, 0.2708, 0.7554], ["Hf", 0.4486, 0.7735, 0.6164], ["Mg", 0.0548, 0.5681, 0.9316], ["Mg", 0.6442, 0.5916, 0.5344], ["Mg", 0.3927, 0.8838, 0.916], ["O", 0.1197, 0.8722, 0.8091], ["Mg", 0.1702, 0.7945, 0.6614], ["Mg", 0.5771, 0.2809, 0.6054], ["O", 0.1992, 0.093, 0.8485], ["O", 0.5647, 0.5039, 0.4875], ["Mg", 0.2935, 0.1269, 0.9037], ["Mg", 0.8439, 0.577, 0.7599], ["O", 0.0259, 0.4208, 0.5792], ["O", 0.7023, 0.5349, 0.6656], ["O", 0.7387, 0.9969, 0.7192], ["O", 0.7628, 0.6929, 0.8987], ["O", 0.5653, 0.3301, 0.8141], ["O", 0.8623, 0.8925, 0.4731], ["Mg", 0.4429, 0.4989, 0.5879], ["O", 0.9774, 0.9036, 0.8805], ["O", 0.7949, 0.2161, 0.7857], ["O", 0.8867, 0.8965, 0.9805], ["O", 0.4953, 0.7918, 0.9541], ["O", 0.2644, 0.1644, 0.6873], ["Mg", 0.9137, 0.7017, 0.6847], ["O", 0.6189, 0.6321, 0.9826], ["O", 0.7432, 0.3058, 0.6334], ["O", 0.5597, 0.2211, 0.9609], ["O", 0.997, 0.6071, 0.7279], ["Mg", 0.2402, 0.1344, 0.7522], ["Hf", 0.7961, 0.8649, 0.7594], ["Mg", 0.4723, 0.7953, 0.5159], ["O", 0.34, 0.4903, 0.7293], ["Mg", 0.7359, 0.472, 0.6089], ["O", 0.8613, 0.8495, 0.574], ["O", 0.5044, 0.6715, 0.5653], ["O", 0.9981, 0.1352, 0.588], ["Hf", 0.9706, 0.9672, 0.6035], ["O", 0.0849, 0.6603, 0.5514], ["O", 0.4141, 0.5541, 0.9002], ["O", 0.7489, 0.0762, 0.9584]]}, "definitions": "The barrier for holes is the channel's valence edge less the insulator's, and that for electrons is the insulator's conduction edge less the channel's. By our own rule, the glass's valence edge passes over one filled level for every 20 anions, which in oxides usually puts it 0.2 to 0.7 eV under the highest, and with nitrogen can put it further. Its conduction edge passes over up to as many empty levels that are spread over fewer than ten atoms.", "run_times": ["r²SCAN and HSE06 on the channel's crystal in our DFT code (8 atoms): 40 s on 16 vCPUs (AMD EPYC).", "melt, quench and vibrations of the glass with PET-MAD, 6 runs (115 atoms): 2,476 to 5,601 s each on 4 vCPUs (AMD EPYC).", "r²SCAN relaxation of the glass in our DFT code, 6 runs (115 atoms): 113 to 581 s each on 16 vCPUs (AMD EPYC, Intel Xeon).", "levels of the glass in our DFT code, once with HSE06 and twice with dielectric-dependent PBE0, 6 runs (115 atoms): 352 to 670 s each on 16 vCPUs (AMD EPYC, Intel Xeon).", "melt and quench of the insulator on the channel with PET-MAD, 10 runs (242 atoms): 709 to 1,594 s each on 16 vCPUs (AMD EPYC, Intel Xeon).", "r²SCAN relaxation of the stack in our DFT code, 10 runs (242 atoms): 151 to 756 s each on 16 vCPUs (AMD EPYC, Intel Xeon)."]}